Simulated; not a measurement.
{"formula": "Sr2GeO4", "space_group": "Ama2", "property": "lattice thermal conductivity", "of": {"temperature_K": 300}, "method": {"name": "the phonons' Boltzmann equation with three-phonon, four-phonon and isotope scattering, and wave-like tunnelling between branches, on forces from r²SCAN", "program": "The DFT code, phono3py 4.13 and FourPhonon 1.3, with our own scripts for the force constants", "known_error": "In our tests near 300 K, some in PBEsol, crystals that were too anharmonic for this method or had imaginary modes came out at 0.3 to 4 times the measured value."}, "notes": ["The crystal is taken as perfectly ordered, and any mixing of its elements on one kind of site, as in a solid solution, would usually lower the conductivity, and greatly if their masses differ widely.", "An element's sites are numbered in the order in which the structure lists them.", "Wavevectors q are in the reciprocal axes of the conventional cell. After ≡ comes the shortest equivalent one.", "The remaining notes are on the crystal's structure and ground state.", "The gap in r²SCAN is typically 20 to 30% too narrow, by our tests."], "caution": "Some of these results are doubtful; see the notes after them.", "values": {"conductivity_W_per_m_K": null}, "structure": {"cell": {"a": 7.916, "b": 9.329, "c": 5.881}, "sites": [["Sr", "4a", 0, 0, 0], ["Sr", "4b", 0.25, 0.1704, 0.4978], ["Ge", "4b", 0.25, 0.3047, 0.0073], ["O", "4b", 0.25, 0.1306, 0.8932], ["O", "4b", 0.25, 0.4311, 0.7821], ["O", "8c", 0.0717, 0.3143, 0.1867]], "relaxed_in": "r²SCAN", "starting_structure": "a calculated one from the Open Quantum Materials Database"}, "ground_state": {"method": "r²SCAN", "program": "dft", "energy_above_hull_meV_per_atom": 58, "magnetic_order": "none"}, "notes_on_the_results": {"notes": ["The conductivity isn't settled, since at 300 K the calculated widths of its phonons are on average 8.1% of their frequencies, and we trust this perturbation theory only up to 8%. The fitted force constants give no imaginary phonon.", "The solution itself came to 1.06 W/(m K), as a mean over directions. That and the figures below may be far off, and count as no values. In our tests, crystals that were too anharmonic mostly came out at 0.4 to 0.9 times their measured conductivities, but CuI at 4 times. The force constants were fitted to the forces in 100 randomly displaced supercells, with Born charges found by perturbation theory with r²SCAN.", "By direction, the solution came to 1.11 W/(m K) along a, 1.09 along b and 0.98 along c.", "The heat capacity is 2.14 MJ/(m³ K). In displacements as large as classical thermal motion's, the cubic forces are 17% of the harmonic ones. The strongest bonds set that figure, which says little of a loosely held atom. Over all the modes, most of which carry little heat, the phonons' widths are on average 8.1% of their frequencies. Four-phonon collisions make 20% of the scattering of those that carry the heat.", "Half of the heat is carried by phonons below 47 cm⁻¹, and nine tenths below 281, in a spectrum that reaches 766 and whose widest gap runs from 498 to 676. Half is carried by free paths of over 5.7 nm, in modes that hold 0.62% of the heat capacity. Half is carried by phonons that are faster than 2.5 km/s, and half by those that live longer than 2.0 ps. These medians follow whichever modes still carry the heat, so more scattering can raise them.", "By frequency, in steps of 50 cm⁻¹ from zero, the shares of the heat are 51, 23, 7, 4, 4, 2, 1, 3 and 1%, with 5% above 450. By branch, counted from the lowest at each wavevector, the first 6 carry 22, 25, 17, 4, 3 and 2%, and the other 36 together 27%.", "These are the 8 modes with the largest shares of the heat on this mesh of 630 wavevectors, each with its number of equivalent wavevectors, its frequency, speed and lifetime, and their joint share: branch 2 at q = (1/7, 0, 0), ×2, 20 cm⁻¹, 3.2 km/s, 37 ps, 5.9%; branch 3 at q = (0, 1/5, 1/9), ×4, 51 cm⁻¹, 5.1 km/s, 4.3 ps, 3.4%; branch 2 at q = (0, 1/5, 0), ×2, 22 cm⁻¹, 3.0 km/s, 17 ps, 3.0%; branch 1 at q = (1/7, 0, 1/9), ×4, 24 cm⁻¹, 2.9 km/s, 12 ps, 2.7%; branch 2 at q = (1/7, 1/5, 0), ×4, 27 cm⁻¹, 2.8 km/s, 12 ps, 2.6%; branch 3 at q = (0, 1/5, 0), ×2, 29 cm⁻¹, 4.0 km/s, 7.9 ps, 2.5%; branch 1 at q = (1/7, 0, 0), ×2, 17 cm⁻¹, 2.9 km/s, 18 ps, 2.4%; branch 3 at q = (1/7, 1/5, 0), ×4, 47 cm⁻¹, 4.6 km/s, 3.7 ps, 2.4%. The modes nearest Γ also stand for the longer waves that the mesh misses, so their shares, and those of the lowest frequencies, depend on the mesh. The four-phonon rates are sampled at random, so the lifetime and share of a mode that is scattered mostly that way can be far off.", "It would be 22% higher without four-phonon scattering, the same with one isotope of each element, and the same by relaxation times, which treat every collision as resisting the flow. Tunnelling between modes gives 38% of it, or 0.40 W/(m K), which is left out of the shares of the heat above. Our own correction for the longest sound waves, which phono3py's mesh samples poorly, gives 10% of the conductivity. In grains of 100 nm, whose walls scatter every phonon, it is 0.96 W/(m K), or 91% as much. That includes 0.40 W/(m K) of tunnelling, which was calculated again with the walls' scattering added to the modes' widths. Of the heat in those grains, tunnelling aside, half is carried below 55 cm⁻¹ and nine tenths below 353, and the lowest three branches carry 58%. With tunnelling, the conductivity within such a grain is 0.97 W/(m K) along a, 1.00 along b and 0.91 along c. Tunnelling isn't calculated again for the mean values without four-phonon scattering and with one isotope of each element, but is held at 0.40 W/(m K).", "By the fitted force constants, the lowest optical mode at Γ is 72 cm⁻¹, moving the atoms mostly along a, with 85% of its kinetic energy on Sr (82% on Sr2) and 15% on O (14% on O3); and the lowest mode of the waves that double the cell, at the zone-boundary point q = (0, 0, 1) ≡ (0, 1, 0), is 26 cm⁻¹, with 89% of its kinetic energy on Sr (50% on Sr1 and 38% on Sr2) and 11% on O. Under 40 cm⁻¹ the fit can be off by tens of cm⁻¹, and can hide a weak instability. A mode can be low because its atoms are heavy, so these shares needn't show which atom is held most loosely.", "At 300 K its phonons are strongly damped. Heat then also shifts their frequencies, which is left out, and can change the value by a third or more.", "A separate calculation of its harmonic spectrum, by frozen waves, found no imaginary mode at its own wavevectors.", "The remaining notes are on the crystal's structure and ground state.", "The crystal lies 58 meV per atom above another structure of this formula, one from the Materials Project in space group Pna2_1."]}, "run_times": {"this_property": ["Drawing of randomly displaced supercells: 2 s on 4 vCPUs (AMD EPYC).", "r²SCAN single point, 68 runs: from 7 s (70 atoms, 4 k-points) to 16 s (70 atoms, 6 k-points) on 16 vCPUs, summing to 12 min.", "r²SCAN single point, 36 runs: from 16 s (42 atoms, 6 k-points) to 22 s (70 atoms, 3 k-points) on 4 vCPUs (AMD EPYC), summing to 12 min.", "r²SCAN DFPT permittivity and Born charges with their ground state (14 atoms, 48 k-points, further k-points of its own for the field's response): 16 s on 16 vCPUs (AMD EPYC).", "phono3py and FourPhonon, phonon Boltzmann transport with three-phonon scattering and randomly sampled four-phonon processes, after a fit of force constants to given forces (14 atoms, 630 three-phonon q-points): 6.0 min on 16 vCPUs (AMD EPYC).", "Together these used 5.8 vCPU-hours."]}}